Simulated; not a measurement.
{"formula": "NaLi2RuH5", "space_group": "Immm", "property": "effective masses", "method": {"name": "r²SCAN without spin–orbit coupling or phonons, as the bare bands' conductivity masses, averaged over each edge's carriers at 300 K", "program": "The DFT code and BoltzTraP2 26.3.1"}, "notes": ["A carrier's mass is the harmonic mean over directions.", "The distance to the next band is the least at one k-point, among the states within 0.1 eV of the edge.", "Values are capped at 50 mₑ. A heavier mass is only rough, and the interpolation's noise can make it far too light.", "Coordinates of k are in the reciprocal axes of the conventional cell."], "caution": "Some of these results are doubtful; see the notes after them.", "values": {"electron_mass_mₑ": 0.54, "electron_masses_by_direction_mₑ": {"along a": 0.19, "along b": 4.9, "along c": "over 50"}, "electron_density_of_states_mass_mₑ": 3.4, "effective_density_of_conduction_states_at_300_K_per_cm3": 1.6e+20, "conduction_bottom_at": "near k = (0.51, 0, 0)", "distance_to_the_next_conduction_band_eV": 2.63, "hole_mass_mₑ": 3.3, "hole_masses_by_direction_mₑ": {"along a": 1.1, "along b": "over 50", "along c": "over 50"}, "hole_density_of_states_mass_mₑ": 15, "effective_density_of_valence_states_at_300_K_per_cm3": 1.4e+21, "valence_top_at": "zone-boundary point k = (0, 0, 1)", "distance_to_the_next_valence_band_eV": 0.33}, "structure": {"cell": {"a": 3.425, "b": 5.103, "c": 9.325}, "sites": [["Na", "2a", 0, 0, 0], ["Li", "4j", 0.5, 0, 0.286], ["Ru", "2c", 0.5, 0.5, 0], ["H", "2d", 0.5, 0, 0.5], ["H", "8l", 0, 0.2318, 0.3669]], "relaxed_in": "r²SCAN", "starting_structure": "a calculated one from the Alexandria database"}, "ground_state": {"method": "r²SCAN", "program": "dft", "energy_above_hull_meV_per_atom": 32, "magnetic_order": "none"}, "notes_on_the_results": {"notes": ["Electrons, whose edge lies at a point near k = (0.51, 0, 0): 0.19 mₑ along a, 4.93 along b and 56 along c, with a harmonic mean of 0.54. Their density-of-states mass, with all bands and valleys, is 3.43 mₑ. At the edge's own wavevector, the next band lies 3.48 eV higher. Among the states within 0.1 eV of the edge, that vertical distance falls to about 2.63 eV.", "Holes, whose edge lies at the zone-boundary point k = (0, 0, 1): 1.10 mₑ along a, 500 along b and 620 along c, with a harmonic mean of 3.28. Their density-of-states mass, with all bands and valleys, is 14.7 mₑ. At the edge's own wavevector, the next band lies 0.33 eV lower. Among the states within 0.1 eV of the edge, that vertical distance is no smaller.", "The gap of these bands, 0.98 eV, is well under HSE06's with spin–orbit coupling, 2.30, but HSE06 can overstate the gaps of such compounds, so either may be the nearer.", "The remaining notes are on the crystal's structure and ground state.", "At its size, the gap in r²SCAN is typically 20 to 40% too narrow, by our tests, and can be under half the real one."], "on_the_method": {"known_error": "We have no test on bands as narrow as its holes', whose masses depend strongly on the functional, and whose real carriers often hop as small polarons."}}, "run_times": {"this_property": ["r²SCAN single point with band energies, 3 runs (9 atoms, 300 k-points): from 6 s (bands at 1 k-point) to 11 s (bands at 260 k-points) on 4 vCPUs (Intel Xeon), summing to 27 s.", "r²SCAN single point with band energies, 3 runs (9 atoms, 300 k-points): from 5 s (bands at 320 k-points) to 10 s (bands at 284 k-points) on 16 vCPUs (Intel Xeon), summing to 24 s.", "BoltzTraP2, band interpolation and Boltzmann transport (9 atoms, 3 bands, 616 irreducible k-points): 7 s on 4 vCPUs (AMD EPYC).", "Together these used 8.7 vCPU-minutes."]}}